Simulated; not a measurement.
{"formula": "Cu2ZnSiSe4", "space_group": "Pmn2_1", "property": "band gap's change with temperature", "method": {"name": "the non-adiabatic theory of Allen, Heine and Cardona, with r²SCAN's electrons and harmonic phonons from displaced atoms in a supercell, and a learned potential's thermal expansion", "program": "VASP 6.6.1, with our DFT code for the Born charges, the electronic permittivity and the expansion's effect on the gap; UPET 0.3.1 for the learned potentials; phonopy 4.13.0 to test the phonons; and our own scripts for the force constants, the longest polar waves, Fröhlich's estimate and the expansion", "known_error": "In our tests on tetrahedral group IV, III–V and II–VI semiconductors, 12 slopes near 300 K were typically 12% off measurement, mostly too gentle, and 15 zero-point shifts 40% off (most against the values in Miglio et al., arXiv:2011.12765), mostly too large in size, but other crystals may err far more: in LiH the method missed nearly all of the gap's measured fall from 0 to 300 K."}, "notes": ["Each shift, and each change of the cell, is from the static crystal, whose atoms are at rest. A band edge's shift is positive upward in energy. The edges' wave vectors are the ground state's, and a real or warm crystal may order its valleys otherwise. Excitons, spin–orbit coupling and the phonons' anharmonicity are left out.", "The thermal expansion is by the quasi-harmonic approximation to first order, in the learned potential PET-OMAD, on a structure that the potential relaxed and DFT didn't. Its strains are put on the cell that is given, and DFT gives their effect on the gap.", "Such potentials' expansions are typically 10 to 20% off measurement, and sometimes far more, and they often err on which axis expands more.", "The phonons were calculated in one supercell, of 64 atoms and with one wave vector for its electrons, and interpolated to a mesh of 10×12×12, with a correction for longer polar waves.", "The interpolation has the atoms' dipoles but not their quadrupoles, which overstates the piezoelectric coupling to sound, and can steepen the gap's fall by a few hundredths of a meV/K.", "The real gap of some compounds of Cu widens with warming. If this is such a crystal, even the slope's sign may be wrong. After our tests, and with our DFT code, this method gave PbTe +0.03 meV/K in all and −0.08 at a fixed lattice, against a measured +0.3 to +0.5 (quoted in arXiv:1809.02643).", "Fröhlich's binding, αħω, is what the field of the polar phonons alone would give a carrier at its band edge, and is only for comparison. Its mass is the square of the mean of √m over directions and over the edge's bands, a polar phonon's energy from the edge.", "The gap at 300 K is the ground state's gap plus the shift, so it has that gap's error.", "The remaining notes are on the crystal's structure and ground state.", "r²SCAN puts Cu's and Ag's filled d levels too high, so such a compound's gap is typically 0.6 to 1.1 eV too narrow, and can close."], "structure": {"cell": {"a": 7.738, "b": 6.772, "c": 6.452}, "sites": [["Cu", "4b", 0.2478, 0.1732, 0], ["Zn", "2a", 0, 0.3484, 0.4899], ["Si", "2a", 0, 0.6688, 0.99], ["Se", "2a", 0, 0.3494, 0.8726], ["Se", "2a", 0, 0.6813, 0.3472], ["Se", "4b", 0.2399, 0.8369, 0.8704]], "relaxed_in": "r²SCAN", "starting_structure": "a calculated one from the Materials Project"}, "values": {"slope_at_300_K_meV_per_K": -0.26, "zero_point_shift_meV": -65, "shift_at_300_K_meV": -111, "change_from_0_to_300_K_meV": -46, "band_gap_at_300_K_in_r²SCAN_eV": 0.81, "by_vibrations_at_a_fixed_lattice": {"slope_at_300_K_meV_per_K": -0.14, "zero_point_shift_meV": -42, "shift_at_300_K_meV": -67}, "by_thermal_expansion": {"slope_at_300_K_meV_per_K": -0.12, "zero_point_shift_meV": -22, "shift_at_300_K_meV": -44}, "valence_edge_at_a_fixed_lattice": {"at": "Γ", "slope_at_300_K_meV_per_K": -0.02, "zero_point_shift_meV": 15, "shift_at_300_K_meV": 6}, "conduction_edge_at_a_fixed_lattice": {"at": "Γ", "slope_at_300_K_meV_per_K": -0.16, "zero_point_shift_meV": -27, "shift_at_300_K_meV": -61}, "frohlich_coupling": {"hole": 0.46, "electron": 0.21}, "frohlich_binding_meV": {"hole": 14, "electron": 6}, "frohlich_mass_m_e": {"hole": 0.74, "electron": 0.14}, "mean_electronic_permittivity": 8.0, "mean_static_permittivity": 10.1, "mean_polar_phonon_meV": 29, "mean_phonon_meV": 21, "rms_displacement_along_one_axis_pm": {"Si": {"0 K": 4.8, "300 K": 8.7}, "Cu": {"0 K": 5.3, "300 K": 12.5}, "Zn": {"0 K": 4.9, "300 K": 11.4}, "Se": {"0 K": 4.2, "300 K": 9.3}}, "volume_change_in_a_learned_potential_percent": {"0 K": 0.51, "300 K": 1.03}, "axes_change_at_300_K_in_a_learned_potential_percent": {"a": 0.21, "b": 0.37, "c": 0.44}}, "measured": ["The measured band gap is about 2.35 eV, a direct gap, at room temperature, by electrolyte electroreflectance, on a single crystal, taken here to be of the form with space group Pmn2_1 (Levcenco et al., Journal of Alloys and Compounds, 2011).", "A measured gap includes the effects of vibrations and of spin–orbit coupling, which usually narrow it, and an optical one is lower again by the exciton's binding. Where the gap is indirect, a value that isn't said to be direct or indirect may be the lowest direct gap.", "Measured: band gap 2.2 eV (orthorhombic, wurtzite-derived).", "Measured: band gap 2.2 eV (wurtz-stannite, indirect, E parallel to c, extrapolated to 0 K)."], "ground_state": {"method": "r²SCAN", "program": "our DFT code", "energy_above_hull_meV_per_atom": 4, "band_gap_eV": 0.92, "magnetic_order": "none"}, "notes_on_the_results": {"notes": ["A second learned potential, PET-MAD, gives its own expansion, likewise of a structure that it relaxed, which moves the gap by −23 meV at 0 K and −51 meV at 300 K, with a slope of −0.140 meV/K.", "Halving that mesh moves the shifts at 0 and 300 K by 8 and 5 meV, and the slope by 0.02 meV/K.", "In VASP's runs for the vibrations, the gap between the wave vectors of the ground state's edges is 0.92 eV before any shift."]}, "run_times": {"this_property": ["Our DFT code, r²SCAN single point, 8 runs (16 atoms): from 34 s to 1.8 min (both of those: 120 k-points) on 4 vCPUs (AMD EPYC), summing to 9.7 min.", "Our DFT code, r²SCAN DFPT permittivity and Born charges with their ground state (16 atoms, 72 k-points, 1,440-point k-mesh for the field's response in a reduced basis): 20 min on 16 vCPUs (AMD EPYC).", "The learned potential PET-OMAD, relaxation, and quasi-harmonic phonons in supercells (16-atom unit cell): 3.2 min on 4 vCPUs (AMD EPYC).", "Our DFT code, r²SCAN single point with band energies, 7 runs (16 atoms, 72 k-points, bands at 46 k-points): 15 to 54 s each on 16 vCPUs (AMD EPYC), summing to 4.3 min.", "Our DFT code, r²SCAN single point with band energies (16 atoms, 72 k-points, bands at 4 k-points): 26 s on 4 vCPUs (AMD EPYC).", "The learned potential PET-MAD, relaxation, and quasi-harmonic phonons in supercells (16-atom unit cell): 3.4 min on 4 vCPUs (AMD EPYC)."]}}